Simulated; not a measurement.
{"formula": "C22H16N2", "space_group": "P-1", "property": "relaxed structure and formation energy", "method": {"name": "r²SCAN+rVV10", "program": "dft", "known_error": "On molecular and organic crystals with hydrogen in our tests, none with a Hubbard U, it put 14 formation energies 0.1 eV per atom below their measured enthalpies, and made volumes 5% too small, on average. Its competing phases and elements may have used any of our builds. Put on one zero, their energies agreed within 0.13 meV per atom in nine of ten, but about one magnetic run in fifty ended in another state."}, "notes": ["The hull is built from a list of measured and predicted phases of these elements, in the same method. Most of those were relaxed by a learned potential and then loosely by DFT, which in a few left the potential's cell as it was.", "The formation energy leaves out zero-point energy, which matters with so much hydrogen.", "The cohesive energy is relative to free atoms, and not to free molecules.", "An organic compound can lie far above the hull and still keep, since its bonds change only over high barriers.", "The groups are judged by their atoms' distances, and leave out bonds to metals.", "A label such as C1 counts that element's sites, in the structure's order.", "The formation energy is relative to graphite, H₂ molecules and N₂ molecules.", "Our list of phases has no other structure of this formula, so none was compared.", "In a crystal of molecules, the gap in r²SCAN+rVV10 was typically 35 to 45% narrower than by G₀W₀ in our tests."], "structure": {"cell": {"a": 5.986, "b": 8.088, "c": 9.213, "alpha": 95.41, "beta": 108.49, "gamma": 107.43}, "sites": [["C", "2i", 0.0046, 0.0476, 0.4443], ["C", "2i", 0.0649, 0.7143, 0.693], ["C", "2i", 0.1186, 0.8232, 0.5901], ["C", "2i", 0.1284, 0.8884, 0.0634], ["C", "2i", 0.1349, 0.1676, 0.9868], ["C", "2i", 0.1809, 0.5899, 0.7245], ["C", "2i", 0.2609, 0.058, 0.0494], ["C", "2i", 0.2585, 0.7751, 0.1246], ["C", "2i", 0.2903, 0.7984, 0.5242], ["C", "2i", 0.37, 0.6787, 0.1767], ["C", "2i", 0.3975, 0.6718, 0.5639], ["H", "2i", 0.0685, 0.2749, 0.2534], ["H", "2i", 0.1117, 0.0305, 0.3719], ["H", "2i", 0.1376, 0.504, 0.8031], ["H", "2i", 0.2401, 0.2984, 0.9777], ["H", "2i", 0.3385, 0.8738, 0.4408], ["H", "2i", 0.4639, 0.1027, 0.0883], ["H", "2i", 0.4683, 0.5946, 0.2298], ["H", "2i", 0.5294, 0.6509, 0.5122], ["N", "2i", 0.3469, 0.5681, 0.6629]], "relaxed_in": "r²SCAN+rVV10", "before_relaxation": {"source": "a measured one from the Crystallography Open Database", "space_group": "P-1", "cell": {"a": 6.076, "b": 8.185, "c": 9.484, "alpha": 94.27, "beta": 108.56, "gamma": 107.2}, "sites": [["C", "2i", 0.001, 0.0449, 0.4446], ["C", "2i", 0.0701, 0.7198, 0.6942], ["C", "2i", 0.1186, 0.8242, 0.591], ["C", "2i", 0.1281, 0.891, 0.0639], ["C", "2i", 0.1286, 0.1645, 0.9857], ["C", "2i", 0.1828, 0.5961, 0.7262], ["C", "2i", 0.2548, 0.0574, 0.0488], ["C", "2i", 0.2608, 0.7784, 0.127], ["C", "2i", 0.2824, 0.7954, 0.5252], ["C", "2i", 0.3711, 0.6862, 0.1789], ["C", "2i", 0.3866, 0.6698, 0.5653], ["H", "2i", 0.04, 0.2665, 0.2574], ["H", "2i", 0.0882, 0.0222, 0.3825], ["H", "2i", 0.1451, 0.5259, 0.7964], ["H", "2i", 0.2174, 0.2773, 0.976], ["H", "2i", 0.3216, 0.8621, 0.4532], ["H", "2i", 0.4298, 0.0972, 0.0823], ["H", "2i", 0.4595, 0.6122, 0.2205], ["H", "2i", 0.4983, 0.6534, 0.5194], ["N", "2i", 0.3411, 0.5691, 0.6647]]}}, "values": {"formation_energy_eV_per_atom": 0.143, "energy_above_hull_meV_per_atom": 296, "cohesive_energy_eV_per_atom": 5.27, "band_gap_eV": 2.37, "gap_is_direct": false, "least_direct_gap_eV": 2.58, "density_g_per_cm3": 1.3, "volume_Å3_per_atom": 9.87, "magnetic_order": "none", "covalent_groups_of_non_metals_per_formula_unit": {"C12H10N2": 1, "C10H6": 1}, "dimensions_of_bonding": 0, "is_polar": false, "nearest_neighbours_Å": {"C–H": 1.08, "C–C": 1.21, "C–N": 1.34}, "neighbours": {"C1, C2, C5, C7 and C9": "1 H at 1.08 to 1.09 Å and 2 C at 1.35 to 1.45 Å (C–C–C 119 to 125°)", "C3 and C4": "3 C at 1.40 to 1.45 Å", "C6 and C11": "1 H at 1.09 Å, 1 N at 1.34 Å and 1 C at 1.38 to 1.39 Å (N–C–C 124°)", "C8": "2 C at 1.21 and 1.42 Å (180° apart)", "C10": "1 H at 1.08 Å and 1 C at 1.21 Å", "H1, H2, H3, H4, H5, H6, H7 and H8": "1 C at 1.08 to 1.09 Å", "N": "2 C at 1.34 Å (117° apart)"}, "lowest_mixture_of_other_formulas": [{"formula": "C", "share_of_atoms": 0.487}, {"formula": "CH4", "space_group": "I-43m", "share_of_atoms": 0.312, "formation_energy_eV_per_atom": -0.258, "structure_is_from": "the Materials Project"}, {"formula": "NH3", "space_group": "P2_13", "share_of_atoms": 0.2, "formation_energy_eV_per_atom": -0.365, "structure_is_from": "the Materials Project"}], "energy_above_that_mixture_meV_per_atom": 296}, "measured": ["Measured at 173 K: a = 6.076 Å, b = 8.185 Å, c = 9.484 Å, α = 94.27°, β = 108.56° and γ = 107.20° (Bosch, Crystal Growth & Design, 2010; COD 4501922). The relaxed volume is 6.0% smaller. In the measured cell, the relaxed fractional coordinates put every atom but H within 0.07 Å of its measured place, and every H within 0.23 Å. A measured place of H is often rough, above all where it was found with X-rays, which hardly see H and put it too near the atom that it is bonded to. One C atom's nearest C in the measured crystal lies at 1.19 Å, and in the relaxed one those two lie 1.21 Å apart. Either the calculation or the measurement may be at fault, since published coordinates are often much less sure than the cell.", "Measured: volume 10.49 Å³/atom (173 K, diffraction)."], "notes_on_the_results": {"notes": ["DFT reaches this structure both by itself and after a learned potential has taken the relaxation's first steps. No distortion of lower symmetry was looked for, except any that an order of spins or orbitals brings, so the crystal may be unstable against one.", "Its volume ends 6% smaller than in the measured structure from which it began. The calculation leaves out thermal and zero-point expansion.", "The strongest bonds, judged by their lengths, form separate C₁₂H₁₀N₂ and C₁₀H₆ groups, and the shortest contact between those is H–N at 2.09 Å. Between atoms other than H it is C–N at 3.17 Å.", "No moments survive from a start with parallel spins.", "The band gap is indirect, from the zone-boundary point k = (−0.5, 0.5, 0.5) to the zone-boundary point k = (0, 0, 0.5). The least direct gap lies at the zone-boundary point k = (0, 0, 0.5). Here k is in the reciprocal axes of the conventional cell."]}, "run_times": {"relaxation_and_ground_state": ["The learned potential PET-MAD, first guess at the structure, which DFT may not use (40 atoms): 33 s on 4 vCPUs (AMD EPYC).", "r²SCAN+rVV10 single point, 2 runs (40 atoms, 24 k-points, spin-polarised): 9 s each on 16 vCPUs (AMD EPYC).", "r²SCAN+rVV10 relaxation, 5 runs (40 atoms): from 6 s (24 k-points, 2 steps) to 20 s (24 k-points, 13 steps) on 16 vCPUs (AMD EPYC), summing to 72 s.", "r²SCAN+rVV10 single point with band energies, 2 runs (40 atoms, 24 k-points): 9 s (bands at 29 k-points) and 10 s (bands at 117 k-points) on 16 vCPUs (AMD EPYC).", "Together these used 31 vCPU-minutes."]}}